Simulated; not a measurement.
{"formula": "Sn(SO3)2", "space_group": "P2_1/c", "property": "point defect", "of": {"defect": "Al on Sn's site"}, "method": {"name": "DD-RSH-CAM supercell at one k-point, with the atoms held where r²SCAN left them after a search in PBEsol, and corrected for its size", "program": "VASP 6.6.1, with our DFT code for the band gap and the permittivities, and pydefect 0.10.1 for the correction", "known_error": "Four deep acceptors' levels were 0.4 to 1.2 eV deeper than measured."}, "notes": ["Charges from +1 to −1 were calculated, in a supercell of 72 atoms whose images lie 10.0 Å apart. There, at one mean-value k-point, away from Γ, VASP relaxed ten defect structures with PBEsol, and then, with r²SCAN, the best at each charge that the defect held. A relaxation stops, often at its first step in the second functional, once it is predicted to gain under 4 meV more in the first or 8 meV in the second, and that gain is counted. One that runs out of steps may have up to 50 meV left. The size correction (after Kumagai and Oba) uses a static permittivity of 5.1 to 9.1 by axis.", "VASP then ran DD-RSH-CAM on three of the defect's structures and on the perfect cell, with the atoms held. Those are the states that were stable in r²SCAN or might become so, and the hybrid hasn't tested any other charge. The valence-band top is the perfect cell's highest level, moved by r²SCAN's step from its k-point to the true top, and the gap of 6.5 eV is DD-RSH-CAM's by our DFT code. These values leave out spin–orbit coupling, which hardly changes the ground state's gap. DD-RSH-CAM's share of exact exchange falls from 100% at short range to 33% at long range, which is the inverse of the crystal's electronic permittivity, and is half way between at 0.4 Å.", "The remaining notes are on the crystal's structure and ground state.", "The gap in r²SCAN is typically 20 to 30% too narrow, by our tests."], "caution": "Some of these results are doubtful; see the notes after them.", "values": {"stable_charges": null, "transition_levels": null}, "structure": {"cell": {"a": 4.734, "b": 8.421, "c": 7.083, "beta": 114}, "sites": [["Sn", "2a", 0, 0, 0], ["S", "4e", 0.3432, 0.1589, 0.7092], ["O", "4e", 0.0859, 0.0769, 0.7522], ["O", "4e", 0.2746, 0.1619, 0.2107], ["O", "4e", 0.3693, 0.6511, 0.581]], "relaxed_in": "r²SCAN", "starting_structure": "a guess, made by putting other elements into another crystal's structure, and relaxing or resizing it with learned potentials"}, "ground_state": {"method": "r²SCAN", "program": "our DFT code", "energy_above_hull_meV_per_atom": 53, "magnetic_order": "none"}, "notes_on_the_results": {"notes": ["Its levels in DD-RSH-CAM aren't settled, since not every run finished soundly.", "Counting from the valence-band top, the study from r²SCAN's energies, in HSE06's gap of 4.4 eV, has (0/−1) at 1.93 eV. That puts (0/−1) 2.45 eV below HSE06's conduction-band bottom. That study's energy at a charge of 0 isn't plain r²SCAN's, whose self-interaction tends to spread a carrier. The trapped hole's energy is taken from its orbital, as calculated in the same structure without that carrier.", "These further numbers aren't settled. By DD-RSH-CAM's own states, at 0 and −1, (0/−1) lies 2.41 eV above the valence-band top."]}, "run_times": {"this_property": ["Our DFT code, r²SCAN DFPT permittivity and Born charges with their ground state (18 atoms, 40 k-points, further k-points of its own for the field's response): 18 s on 16 vCPUs (AMD EPYC).", "Our DFT code, RPA@r²SCAN dielectric matrix at one q-point with its ground state (18 atoms, 3 k-points, 1,076 empty bands, 150 eV screening cutoff): 17 s on 16 vCPUs (Intel Xeon).", "Our DFT code, DD-RSH-CAM single point (18 atoms, 24 k-points): 39 s on 16 vCPUs (Intel Xeon).", "Our DFT code, DD-RSH-CAM's screened stand-in single point with band energies (18 atoms, 24 k-points, bands at 2 k-points): 72 s on 16 vCPUs (Intel Xeon).", "Our DFT code, r²SCAN single point (18 atoms, 40 k-points): 17 s on 4 vCPUs (Intel Xeon).", "Our DFT code, HSE06 single point with band energies (18 atoms, 24 k-points, bands at 2 k-points): 40 s on 16 vCPUs (AMD EPYC).", "Our DFT code, r²SCAN single point with band energies (18 atoms, 72 k-points, bands at 4 k-points): 32 s on 4 vCPUs (Intel Xeon).", "Our DFT code, r²SCAN DFPT Γ-point phonons, permittivity and Born charges with their ground state (18 atoms, 40 k-points, further k-points of its own for the field's response): 29 s on 16 vCPUs (AMD EPYC).", "pydefect, finite-size charge corrections, 17 runs: 2 to 4 s each on 4 vCPUs (AMD EPYC), summing to 51 s.", "Its runs, timed or not, include those on the perfect crystal, and the semilocal search for the defect's structures."]}}